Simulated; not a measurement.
{"formula": "Pd5CuAl6", "space_group": "Cmmm", "property": "relaxed structure and formation energy", "method": {"name": "r²SCAN", "program": "dft", "known_error": "On alloys and other crystals with few anions or none in our tests, it missed measured formation enthalpies by 0.05 eV per atom and volumes by 1.5% on average. Its competing phases and elements may have used any of our builds. Put on one zero, their energies agreed within 0.13 meV per atom in nine of ten, but about one magnetic run in fifty ended in another state."}, "notes": ["A learned potential took the relaxation's first steps, and DFT finished it. No distortion of lower symmetry was looked for, except any that an order of spins or orbitals brings, so the crystal may be unstable against one.", "The hull is built from a list of measured and predicted phases of these elements, in the same method. Most of those were relaxed by a learned potential and then loosely by DFT, which in a few left the potential's cell as it was.", "In our tests the cohesive energies of 22 transition metals missed by 0.4 eV per atom on average, and a compound carries its elements' errors in proportion.", "The states at the Fermi level are averaged over about 0.1 eV.", "A label such as Pd1 counts that element's sites, in the structure's order.", "The formation energy is relative to fcc Pd (ferromagnetic in r²SCAN, unlike the real metal; the moments lower that metal by about 10 meV per Pd atom), fcc Cu and fcc Al."], "structure": {"cell": {"a": 4.288, "b": 12.867, "c": 6.093}, "sites": [["Pd", "2a", 0, 0, 0], ["Pd", "4i", 0, 0.3329, 0], ["Pd", "4j", 0, 0.3335, 0.5], ["Cu", "2d", 0, 0, 0.5], ["Al", "4l", 0, 0.5, 0.2536], ["Al", "8n", 0, 0.1652, 0.2515]], "relaxed_in": "r²SCAN", "before_relaxation": {"source": "a calculated one from the Alexandria database", "space_group": "P2/m", "cell": {"a": 4.328, "b": 6.129, "c": 6.828, "beta": 107.62}, "sites": [["Pd", "1a", 0, 0, 0], ["Pd", "2m", 0.3342, 0, 0.6665], ["Pd", "2n", 0.333, 0.5, 0.6674], ["Cu", "1b", 0, 0.5, 0], ["Al", "2j", 0.5, 0.254, 0], ["Al", "4o", 0.1656, 0.2523, 0.3309]]}}, "values": {"formation_energy_eV_per_atom": -0.79, "energy_above_hull_meV_per_atom": 24, "cohesive_energy_eV_per_atom": 4.62, "band_gap_eV": 0.0, "states_at_fermi_level_per_eV_per_atom": 0.26, "unenhanced_sommerfeld_coefficient_mJ_per_K2_per_mol_of_atoms": 0.6, "density_g_per_cm3": 7.48, "volume_Å3_per_atom": 14.01, "magnetic_order": "none", "dimensions_of_bonding": 3, "is_polar": false, "nearest_neighbours_Å": {"Cu–Al": 2.61, "Pd–Al": 2.62}, "neighbours": {"Pd1": "8 Al (4 at 2.62 and 4 at 2.64 Å), 4 Pd at 3.04 Å and 2 Cu at 3.05 Å", "Pd2": "8 Al (4 at 2.64 and 4 at 2.65 Å) and 6 Pd (2 at 3.02, 2 at 3.04 and 2 at 3.05 Å)", "Pd3": "8 Al (6 at 2.62 and 2 at 2.64 Å), 2 Cu at 3.03 Å and 4 Pd (2 at 3.04 and 2 at 3.05 Å)", "Cu": "8 Al (4 at 2.61 and 4 at 2.62 Å) and 6 Pd (4 at 3.03 and 2 at 3.05 Å)", "Al1": "6 Pd (2 at 2.62, 2 at 2.64 and 2 at 2.65 Å), 2 Cu at 2.62 Å and 6 Al (1 at 3.00, 4 at 3.02 and 1 at 3.09 Å)", "Al2": "1 Cu at 2.61 Å, 7 Pd (3 at 2.62, 3 at 2.64 and 1 at 2.65 Å) and 6 Al (2 at 3.02, 1 at 3.03 and 3 at 3.06 Å)"}, "lowest_mixture_of_other_formulas": [{"formula": "Pd3CuAl4", "space_group": "R3", "share_of_atoms": 0.667, "formation_energy_eV_per_atom": -0.758, "structure_is_by_analogy": true}, {"formula": "PdAl", "space_group": "P2_13", "share_of_atoms": 0.333, "formation_energy_eV_per_atom": -0.926, "structure_is_from": "the Materials Project"}], "energy_above_that_mixture_meV_per_atom": 24}, "notes_on_the_results": {"notes": ["The crystal's relaxation began in space group P2/m with 12 atoms in the primitive cell, and ended within 0.03 Å of the higher symmetry of space group Cmmm.", "No other structure of this formula was found to lie lower.", "No lower state came from starting with parallel spins."]}, "run_times": {"relaxation_and_ground_state": ["The learned potential PET-MAD, first guess at the structure, which DFT may not use (12 atoms): 10 s on 4 vCPUs (Intel Xeon).", "r²SCAN single point, 2 runs (12 atoms): 11 s (200 k-points, light settings) and 14 s (60 k-points, spin-polarised) on 4 vCPUs (AMD EPYC).", "r²SCAN single point, 2 runs (12 atoms, 200 k-points, spin-polarised, light settings): 8 to 9 s each on 16 vCPUs (AMD EPYC).", "r²SCAN relaxation, 2 runs (12 atoms): 15 s (216 k-points, 7 steps) and 18 s (540 k-points, 4 steps) on 16 vCPUs (AMD EPYC).", "r²SCAN single point with band energies (12 atoms, 270 k-points, bands at 378 k-points): 15 s on 16 vCPUs (AMD EPYC).", "Together these used 20 vCPU-minutes."]}}